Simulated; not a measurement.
{"formula": "ZnS", "space_group": "F-43m", "property": "the elastic constants, and the bulk, shear and Young's moduli", "method": {"name": "small strains, starting from the crystal as relaxed in SCAN", "program": "VASP 6.6.1", "run_in": "SCAN", "as_run": ["VASP strained the relaxed crystal, in SCAN."], "in_general": "The cell is strained slightly along each independent direction, its atoms are relaxed, and the elastic constants are read from the stresses, in the ground state's own method and magnetic order. The moduli are Hill's means for a dense polycrystal at 0 K. They say how a perfect crystal gives at first, and nothing of when it yields or breaks. Our DFT code, VASP or ABINIT gives the forces and stresses, and our own scripts fit the constants to them. Outside our DFT code they also relax the atoms, and they correct VASP's stress for its cutoff."}, "notes": ["VASP strained the relaxed crystal, in SCAN."], "values": {"bulk_modulus_in_GPa": 83, "shear_modulus_in_GPa": 37, "Young's_modulus_in_GPa": 96}, "structure": {"cell": {"a": 5.374}, "sites": [["Zn", "4a", 0, 0, 0], ["S", "4c", 0.25, 0.25, 0.25]], "relaxed_in": "SCAN", "starting_structure": "a measured one from the Crystallography Open Database"}, "notes_on_the_results": {"notes": ["Elastic constants in GPa (atoms relaxed under strains of about 1%): C₁₁ = 113, C₁₂ = 68.0, C₄₄ = 50.2.", "A polycrystal, by Hill's mean: bulk modulus 83.1 GPa, shear modulus 36.5 GPa, Young's modulus 95.6 GPa, Poisson's ratio 0.31."]}, "run_times": {"this_calculation": ["The learned potential PET-OMat, finite-difference Hessian to precondition DFT's relaxation, 2 runs (2 atoms): 10 to 11 s each on 4 vCPUs (AMD EPYC).", "VASP, SCAN relaxation in a fixed cell for the elastic constants, 2 runs (2 atoms, 8×8×8 k-mesh): 2.3 min (2 steps) and 2.5 min (3 steps) on 4 vCPUs (Intel Xeon).", "Together these used 21 vCPU-minutes."]}}